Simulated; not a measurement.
{"formula": "Zr2PtGa2", "space_group": "C2/m", "property": "orbital make-up of the electronic states", "method": {"name": "r²SCAN, with Löwdin's projections of the states", "program": "our DFT code", "known_error": "In our tests on 61 crystals, our DFT code and VASP agreed within 0.05 eV on a centre and 1 point on a share nine times in ten, but another choice of orbitals often changes a share by 10 to 60% of itself, and typically moves a centre by 0.1 eV, or by 0.3 for an early metal's d and 0.7 for a metal's p."}, "notes": ["Our DFT code projects the states on free atoms' orbitals, made orthogonal by Löwdin's method, and our own script averages over energy, so counts and shares are approximate.", "A shell's centre is the mean energy of the middle 80% of its filled states, over all its element's atoms, and its marks are the means around their 10% and 90% points. Its count includes its share of the bonds, so a formally empty shell has one too.", "Energies are from the Fermi level, and states are counted down to −12 eV, or −17 for Zr 4d, Ga 4s and Ga 4p. A shell may have gaps between its marks, so its centre is a mean and needn't be a level. Weight in a distant band can pull a mark far out, and the centre too.", "Densities of states are of both spins, and are converged to about 5%, except beside narrow peaks and in dips. Those at the Fermi level are averaged over about 0.1 eV, so beside a steep edge they take in its tail.", "The rest of the states lies in shells that aren't named, such as most elements' outer s, or in no orbital, as between the atoms. Most metals' empty p shells aren't projected on, so their neighbours' counts and shares take in part of that weight.", "These states are calculated without spin–orbit coupling, which would split Pt 5d."], "values": {"filled_shells": {"Zr 4d": {"electrons_per_atom": 2.9, "centre_eV": -1.97, "lower_mark_eV": -5.7, "upper_mark_eV": -0.2}, "Pt 5d": {"electrons_per_atom": 8.8, "centre_eV": -4.0, "lower_mark_eV": -5.4, "upper_mark_eV": -2.3}, "Ga 4s": {"electrons_per_atom": 1.1, "centre_eV": -6.9, "lower_mark_eV": -9.0, "upper_mark_eV": -2.5}, "Ga 4p": {"electrons_per_atom": 2.4, "centre_eV": -2.82, "lower_mark_eV": -6.5, "upper_mark_eV": -0.7}}, "states_at_the_fermi_level_per_eV_per_atom": 0.77, "mean_states_per_eV_per_atom_in_ranges_from_the_fermi_level": {"−1.5 to 0 eV": 0.71, "−0.3 to 0 eV": 0.7, "0 to 0.3 eV": 0.63, "0 to 1.5 eV": 0.51}, "shares_at_the_fermi_level_percent": {"Zr 4d": 69, "Ga 4p": 15, "Pt 5d": 11, "Ga 4s": 1, "the rest": 5}, "states_at_the_fermi_level_per_eV_per_atom_of_its_element": {"Zr 4d": 1.32, "Pt 5d": 0.4, "Ga 4s": 0.02, "Ga 4p": 0.28}}, "structure": {"cell": {"a": 10.202, "b": 4.084, "c": 9.784, "beta": 116.03}, "sites": [["Zr", "4i", 0.0034, 0, 0.1789], ["Zr", "4i", 0.1824, 0, 0.6109], ["Pt", "4i", 0.285, 0, 0.1666], ["Ga", "4i", 0.3625, 0, 0.9454], ["Ga", "4i", 0.4619, 0, 0.6095]], "relaxed_in": "r²SCAN", "starting_structure": "a calculated one from the Alexandria database"}, "ground_state": {"method": "r²SCAN", "program": "our DFT code", "energy_above_hull_meV_per_atom": 62, "magnetic_order": "none"}, "notes_on_the_results": {"notes": ["Within 1.5 eV of the Fermi level the density of states, per eV and atom and averaged over about 0.1 eV, is highest (0.86) at −0.80 eV. It stays above half of that from −2.28 to +0.38 eV, which reaches beyond those 1.5 eV. Within 1.5 eV of the Fermi level it is lowest (0.27) at the upper end of that range.", "The remaining notes are on the crystal's structure and ground state.", "Another structure of this formula, one from Alexandria in space group P4/mbm, lies 43 meV per atom below the crystal."]}, "run_times": {"this_property": ["Our DFT code, r²SCAN single point with density of states (10 atoms, 10×10×10 k-mesh, 18×18×18 k-mesh for the density of states): 3.1 min on 16 vCPUs (Intel Xeon)."]}}